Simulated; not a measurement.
{"formula": "Y4SnTeSe2", "space_group": "P2/m", "property": "electric field gradients and quadrupole couplings", "method": {"name": "r²SCAN+rVV10", "program": "dft", "known_error": "In our tests on 74 crystals, 83 quadrupole couplings of various elements lay typically 10% from the measured ones, and within 25% four times in five, though small ones can be far off."}, "notes": ["The gradients are for atoms at rest. Vzz is the tensor's principal value of largest size. A site's number counts its element's sites in the structure's order.", "Spin–orbit coupling is left out, which can move the gradients at and beside Sn and Te. In our tests it moved some heavy elements' by next to nothing, and Bi's in Bi₂Se₃ by over half."], "caution": "Some of these results are doubtful; see the notes after them.", "values": {"sites": {"Y1": {"Vzz_1e21_V_per_m2": -2.72, "asymmetry": 0.06}, "Y2": {"Vzz_1e21_V_per_m2": 3.13, "asymmetry": 0.35}, "Sn": {"Vzz_1e21_V_per_m2": -0.29, "asymmetry": 0.58}, "Te": {"Vzz_1e21_V_per_m2": 4.5, "asymmetry": 0.61}, "Se1": {"Vzz_1e21_V_per_m2": -3.45, "asymmetry": 0.43, "Vzz_axis": "at 62° to its shortest bond (to Y)"}, "Se2": {"Vzz_1e21_V_per_m2": -3.6, "asymmetry": 0.09, "Vzz_axis": "at 49° to its shortest bond (to Y)"}}}, "structure": {"cell": {"a": 7.291, "b": 4.213, "c": 7.342, "beta": 109.42}, "sites": [["Y", "2m", 0.2669, 0, 0.7659], ["Y", "2n", 0.2598, 0.5, 0.2458], ["Sn", "1a", 0, 0, 0], ["Te", "1f", 0, 0.5, 0.5], ["Se", "1e", 0.5, 0.5, 0], ["Se", "1g", 0.5, 0, 0.5]], "relaxed_in": "r²SCAN+rVV10", "starting_structure": "a calculated one from the Alexandria database"}, "ground_state": {"method": "r²SCAN+rVV10", "program": "dft", "energy_above_hull_meV_per_atom": 26, "magnetic_order": "none"}, "notes_on_the_results": {"notes": ["By Löwdin's projections, Se1's p orbital along the axis of Vzz holds 1.56 electrons, and the two across it 1.55 each on average; Se2's p orbital along the axis of Vzz holds 1.59 electrons, and the two across it 1.57 each on average. These counts move charge from anions to cations, so they compare only between sites with like neighbours, and to about 0.03 electron. In our tests an imbalance of under 0.2 electron followed the gradient poorly.", "At Y1, Y2, Sn and Te, a coarser mesh of k-points may change the gradient by up to a quarter, or by 0.04 × 10²¹ V/m² where it is small."]}, "run_times": {"this_property": ["r²SCAN+rVV10 single point with electric field gradients, 2 runs (8 atoms): 18 s (864 k-points) and 27 s (1,936 k-points) on 16 vCPUs (AMD EPYC).", "r²SCAN+rVV10 single point (8 atoms, 420 k-points): 23 s on 16 vCPUs (AMD EPYC).", "Together these used 18 vCPU-minutes."]}}